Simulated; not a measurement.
{"series": "Al(iPr-amd)(C2H5)2* → Al(C2H5)2* + iPr-amd* (iPr-amd is N,N'-diisopropylacetamidinate, C8H17N2), on the clean faces of conductors", "what_changes": "the face", "about": "These values are gathered from the members' own records, and the series may have further members that aren't given here. A pair of members is compared in the methods that have both. The methods disagree on it if two put it in opposite orders, each by more than any stated margin, and it's otherwise too close to tell if one is within that margin. Signs are counted likewise. A percentage is null where the mean size is within the margin. Agreement between methods doesn't show that they're right.", "quantities": [{"quantity": "the reaction's energy, in eV", "methods_and_checks": ["Plane-wave PAW DFT. rev-vdW-DF2 made the structures and vibrations, from starts that learned potentials proposed, and r²SCAN+rVV10, optB88-vdW and RPBE are single points on those structures. optB88-vdW is close kin to rev-vdW-DF2, so their agreement shows little, and RPBE has no dispersion, so it binds large fragments too weakly. A star marks what is adsorbed. Each fragment is alone in its cell on a clean face, where a film that grows is crowded and rough. Energies are electronic, with no zero-point energy unless they say so. Against 9 binding energies of H, O and small molecules on Ru, Rh and Ir, derived from measurements, the mean absolute error was 0.33 eV (29% of the mean size) in rev-vdW-DF2, 0.49 (43%) in r²SCAN+rVV10, 0.33 (29%) in optB88-vdW and 0.29 (25%) in RPBE. In rev-vdW-DF2, all of them were too strong. RPBE's error is mostly that of NH₃ and two alkanes, which it binds too weakly or not at all. In rev-vdW-DF2, 7 differences between them of over 0.2 eV (0.61 on average) were 25% off, and 100% had the right sign. So rev-vdW-DF2 missed our pass mark (0.2 eV and 25%, with differences under 50% off and 85% right in sign). Trends between faces are barely tested. No measured case had a halogen, a precursor or a large ligand, or was on Mo or a compound. In all 26 whole reactions that were checked against tabulated enthalpies (of metal halides, carbonyls and RuO₄), all four methods put the way from the gaseous precursor to the film too far uphill, by a mean 1.6 to 1.9 eV a molecule (47% to 57% of the mean size). Their spread doesn't show this error, and how it's shared among the steps is unknown."], "members": [{"member": "CoAl(110)", "rev-vdW-DF2": -0.5, "r²SCAN+rVV10": -0.67, "optB88-vdW": -0.3, "RPBE": -0.44}, {"member": "NiAl(100)", "note": "Al(iPr-amd)(C2H5)2* is 0.37 eV higher in rev-vdW-DF2 in the lowest pose found with no bond past the usual limit.", "rev-vdW-DF2": -0.64, "r²SCAN+rVV10": -0.64, "optB88-vdW": -0.58, "RPBE": -1.5}, {"member": "NiAl(110)", "rev-vdW-DF2": -0.27, "r²SCAN+rVV10": -0.39, "optB88-vdW": -0.13, "RPBE": 0.41}, {"member": "Ni₂Al₃(10-11)", "rev-vdW-DF2": -0.43, "r²SCAN+rVV10": -0.49, "optB88-vdW": -0.3, "RPBE": -1.2}, {"member": "η₂-CuAl(001)", "rev-vdW-DF2": -0.57, "r²SCAN+rVV10": -0.67, "optB88-vdW": -0.43, "RPBE": -1.21}, {"member": "θ-CuAl₂(001)", "rev-vdW-DF2": -0.27, "r²SCAN+rVV10": -0.25, "optB88-vdW": -0.13, "RPBE": -0.96}, {"member": "θ-CuAl₂(101)", "rev-vdW-DF2": -0.04, "r²SCAN+rVV10": -0.14, "optB88-vdW": 0.04, "RPBE": -0.3}], "agreement": {"margin": 0.05, "all methods but RPBE": {"on_each_member's_sign": {"agree": 6, "disagree": 0, "too_close_to_tell": 1}, "on_each_pair's_order": {"agree": 16, "disagree": 0, "too_close_to_tell": 5}}, "all methods": {"on_each_member's_sign": {"agree": 5, "disagree": 1, "too_close_to_tell": 1}, "on_each_pair's_order": {"agree": 13, "disagree": 4, "too_close_to_tell": 4}}, "r²SCAN+rVV10 against rev-vdW-DF2": {"on_each_member's_sign": {"agree": 6, "disagree": 0, "too_close_to_tell": 1}, "on_each_pair's_order": {"agree": 17, "disagree": 0, "too_close_to_tell": 4}, "mean_difference": -0.0757, "mean_absolute_difference_as_percent_of_the_mean_size": 21.0, "mean_absolute_difference_in_changes_between_members_as_percent_of_their_mean_size": 32.3}, "optB88-vdW against rev-vdW-DF2": {"on_each_member's_sign": {"agree": 6, "disagree": 0, "too_close_to_tell": 1}, "on_each_pair's_order": {"agree": 19, "disagree": 0, "too_close_to_tell": 2}, "mean_difference": 0.127, "mean_absolute_difference_as_percent_of_the_mean_size": 32.7, "mean_absolute_difference_in_changes_between_members_as_percent_of_their_mean_size": 20.9}, "RPBE against rev-vdW-DF2": {"on_each_member's_sign": {"agree": 5, "disagree": 1, "too_close_to_tell": 1}, "on_each_pair's_order": {"agree": 16, "disagree": 3, "too_close_to_tell": 2}, "mean_difference": -0.354, "mean_absolute_difference_as_percent_of_the_mean_size": 145.6, "mean_absolute_difference_in_changes_between_members_as_percent_of_their_mean_size": 255.1}}}, {"quantity": "the barrier, as the rise from the reactants to the highest of them, the top and the products, in eV", "methods_and_checks": ["Plane-wave PAW DFT. rev-vdW-DF2 made the structures and vibrations, from starts that learned potentials proposed, and r²SCAN+rVV10, optB88-vdW and RPBE are single points on those structures. optB88-vdW is close kin to rev-vdW-DF2, so their agreement shows little, and RPBE has no dispersion, so it binds large fragments too weakly. A star marks what is adsorbed. Each fragment is alone in its cell on a clean face, where a film that grows is crowded and rough. Energies are electronic, with no zero-point energy unless they say so. Against 15 barriers of small molecules on Ru, Rh, Ir and NiAl, derived from measurements (three are those of functionals that match molecular beams, one of them RPBE), the mean absolute error was 0.41 eV (46% of the mean size) in rev-vdW-DF2, 0.50 (55%) in r²SCAN+rVV10, 0.35 (39%) in optB88-vdW and 0.16 (18%) in RPBE. On average rev-vdW-DF2 put the 7 from the gas 0.56 eV (77%) too low, the 5 splittings on the surface 0.29 eV (31%) too low and the 3 recombinations 0.28 eV (22%) too high. In rev-vdW-DF2, 29 differences between them of over 0.2 eV (0.87 on average) were 58% off, and 86% had the right sign. So rev-vdW-DF2 missed our pass mark (0.2 eV and 25%, with differences under 50% off and 85% right in sign). RPBE met it. Trends between faces are barely tested. No measured case had a halogen, a precursor or a large ligand, or was on Mo or a silicide. In all 26 whole reactions that were checked against tabulated enthalpies (of metal halides, carbonyls and RuO₄), all four methods put the way from the gaseous precursor to the film too far uphill, by a mean 1.6 to 1.9 eV a molecule (47% to 57% of the mean size). Their spread doesn't show this error, and how it's shared among the steps is unknown."], "members": [{"member": "CoAl(110)", "rev-vdW-DF2": 0.05, "r²SCAN+rVV10": 0.06, "optB88-vdW": 0.05, "RPBE": 0.0}, {"member": "NiAl(100)", "note": "Al(iPr-amd)(C2H5)2* is 0.37 eV higher in rev-vdW-DF2 in the lowest pose found with no bond past the usual limit.", "rev-vdW-DF2": 0.48, "r²SCAN+rVV10": 0.55, "optB88-vdW": 0.47, "RPBE": 0.31}, {"member": "NiAl(110)", "r²SCAN+rVV10": 1.03, "optB88-vdW": 1.21, "RPBE": 2.28}, {"member": "Ni₂Al₃(10-11)", "note": "In DFT a rough band between a minimum of the reactants and one of the products showed no saddle above both, so the top is the highest minimum on it.", "rev-vdW-DF2": 0.68, "r²SCAN+rVV10": 0.79, "optB88-vdW": 0.77, "RPBE": 0.38}, {"member": "η₂-CuAl(001)", "rev-vdW-DF2": 0.08, "r²SCAN+rVV10": 0.01, "optB88-vdW": 0.15, "RPBE": 0.0}, {"member": "θ-CuAl₂(001)", "note": "The reactants are still whole on both sides of this saddle, so it only changes how they're bound. On a rigid slab the saddle has no imaginary mode, so its lowest one is left out of the rates.", "rev-vdW-DF2": 0.72, "r²SCAN+rVV10": 0.79, "optB88-vdW": 0.79, "RPBE": 0.88}, {"member": "θ-CuAl₂(101)", "rev-vdW-DF2": 0.14, "r²SCAN+rVV10": 0.07, "optB88-vdW": 0.16, "RPBE": 0.17}]}]}